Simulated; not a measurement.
{"formula": "AlF3", "space_group": "R-3c", "property": "a dopant's or impurity's charge states, levels and formation energy", "of": {"defect": "V on Al's site"}, "series": ["Guests on Al's site in AlF3 (R-3c)", "V on Al's site in different crystals"], "results": {"r²SCAN": {"method": {"name": "r²SCAN supercell at one k-point, searched from several starting structures in PBEsol, corrected for its size, and set against HSE06's band edges, with the energies of the states that are stable or nearly so from a larger supercell of 152 atoms", "program": "VASP 6.6.1 for the supercells and the alignment of the band edges, and our DFT code for the host's permittivities, gap in HSE06 and competing phases, with our own scripts for the search, the relaxations and the size correction", "known_error": "As it's run here, against 45 measured levels of 3d metals on a site (19 in Si or Ge), this method was 0.21 eV off on average, or 17% of the gap (101% at worst), and mostly too high, where guessing mid-gap is 24% off. Any that it didn't find in the gap (8) count as at its edge. That missed our pass mark, since it often mistook the change from one guest to another. As it's run here, 30 levels of 3d metals were 0.19 eV from measured ones on average, or 22% of their mean depth, and mostly too high. Any that it didn't find in the gap (1) count as at its edge. The tests of the method as it's run here weren't blind: the calculation, and our rules for which values count, were refined after results on those cases had been seen, though nothing was fitted to them. With earlier builds and no larger supercell, a blind test passed our mark on 28 levels of Ti to Cu, nearly all in tetrahedral semiconductors, whose depths were 0.18 eV from measured ones on average (21% of the mean depth), though both in gaps of over 3.5 eV were 0.8 eV too high. Formation energies were checked only for 8 interstitial 3d metals in Si, and were 0.43 eV (16%) from measured ones on average, and mostly too low.", "formation_energies": "They are VASP's, all lowered by 0.23 eV, which is our DFT code's difference from it on single points at a charge of 0, each with its own elements. That is because VASP's PAW files here are lighter. At a charge of +2 the shifted energy still lies about 0.25 eV above our DFT code's."}, "values": {"host_band_gap_in_HSE06_eV": 10.52, "stable_charges": [2, 1, 0, -1], "further_charges_may_be_stable": true, "transition_levels": [{"charges": "+2/+1", "above_valence_band_eV": 1.62, "below_conduction_band_eV": 8.9}, {"charges": "+1/0", "above_valence_band_eV": 3.82, "below_conduction_band_eV": 6.7}, {"charges": "0/-1", "above_valence_band_eV": 7.39, "below_conduction_band_eV": 3.13}], "formation_energy_with_fermi_level_at_valence_band_top_eV": {"+2": -5.21, "+1": -3.59, "0": 0.23, "-1": 7.62}, "formation_energy_with_fermi_level_in_mid_gap_eV": null, "growth_for_these_energies": {"favours_the_defect": "most", "chemical_potentials_from_elements_at_0_K_eV": {"V": -1.14, "Al": -3.44}, "in_equilibrium_with": ["solid VF₃ from the Materials Project"]}, "unpaired_electrons": {"+2": 0, "+1": 1, "0": 2, "-1": 3}, "capture_of_a_carrier": {"charge_before": 1, "captures": "electron", "zero_phonon_line_eV": 6.7, "relaxation_energy_eV": 1.49, "mean_phonon_energy_meV": 86, "huang_rhys_factor": 17.4, "classical_barrier_to_nonradiative_capture_eV": 4.57, "emission_peak_if_radiative_eV": 5.21, "emission_width_at_300_K_eV": 0.87}}, "bader_charges": {"method": "Bader's partition of r²SCAN's density in our DFT code, on VASP's structures and spins, in units of e. They are usually much smaller than formal charges.", "by_the_cell's_charge": {"+2": {"guest": 2.66, "atom_that_it_replaces": 2.66, "nearest_neighbours": [{"element": "F", "count": 6, "mean_charge": -0.61, "in_the_perfect_crystal": -0.89}]}, "+1": {"guest": 2.47, "atom_that_it_replaces": 2.66, "nearest_neighbours": [{"element": "F", "count": 6, "mean_charge": -0.72, "in_the_perfect_crystal": -0.89}]}, "0": {"guest": 2.16, "atom_that_it_replaces": 2.66, "nearest_neighbours": [{"element": "F", "count": 6, "mean_charge": -0.8, "in_the_perfect_crystal": -0.89}]}, "−1": {"guest": 1.63, "atom_that_it_replaces": 2.66, "nearest_neighbours": [{"element": "F", "count": 6, "mean_charge": -0.86, "in_the_perfect_crystal": -0.89}]}}}, "second_code": {"method": "Our DFT code repeated the stable states in r²SCAN as single points on VASP's structures and spins, with its own PAW files and its own energies of the elements. It then searched each for a lower electronic state, with the spin free and the atoms held. The structures, the band edges, any change in a larger supercell and any hydrogen-like estimate are taken from the first calculation, so those aren't checked.", "levels_above_valence_band": {"(+2/+1)": {"VASP_eV": 1.62, "dft_eV": 1.76, "difference_as_percent_of_the_gap": 1.3}, "(+1/0)": {"VASP_eV": 3.82, "dft_eV": 3.93, "difference_as_percent_of_the_gap": 1.1}, "(0/−1)": {"VASP_eV": 7.39, "dft_eV": 7.4, "difference_as_percent_of_the_gap": 0.1}}, "search_by_charge": {"+2": "It found no state more than 0.05 eV lower.", "+1": "It found no state more than 0.05 eV lower.", "0": "It found no state more than 0.05 eV lower.", "−1": "It found no state more than 0.05 eV lower."}}, "g0w0": {"method": "Our DFT code ran G₀W₀ from r²SCAN, without spin–orbit coupling, on the host's own cell, with a k-mesh of 3×3×3, and on the defect's closed shells, with the supercell's 64 sites and one k-point. A closed shell's quasiparticle gives the level with the atoms held, and our own code corrects that for the cell's size, taking its charge as a point. VASP's energy of the relaxation that follows is added where an electron leaves, and subtracted where one arrives. A level that takes several electrons at once is the mean of its steps. These levels weren't converged in the cell's size or checked against measurements, and a d or f level can depend strongly on the functional from which G₀W₀ starts.", "host's_gap_eV": 13.68, "levels": {"(+2/+1)": {"r²SCAN's_level_as_percent_of_HSE06's_gap": 15, "G₀W₀'s_level_above_its_valence_band_eV": 2.71, "as_percent_of_its_gap": 20, "steps": [{"from_charge": 2, "to_charge": 1, "G₀W₀'s_level_with_the_atoms_held_eV": 4.07, "r²SCAN's_relaxation_energy_eV": 1.31, "change_in_a_larger_supercell_eV": -0.05}]}}}}, "HSE06": {"method": {"name": "HSE06 supercell at one k-point, with the atoms relaxed from where r²SCAN left them after a search in PBEsol, and corrected for its size, with r²SCAN's changes of energy in a larger supercell of 152 atoms", "program": "Our DFT code, after the semilocal runs in VASP 6.6.1, with our own scripts for the search, the relaxations and the size correction", "known_error": "As it's run here, against 45 measured levels of 3d metals on a site (19 in Si or Ge), this method was 0.18 eV off on average, or 16% of the gap (101% at worst), where guessing mid-gap is 24% off. Any that it didn't find in the gap (7) count as at its edge. That missed our pass mark, since it often mistook the change from one guest to another. As it's run here, 30 levels of 3d metals were 0.18 eV from measured ones on average, or 21% of their mean depth. Any that it didn't find in the gap (5) count as at its edge. The tests of the method as it's run here weren't blind: the calculation, and our rules for which values count, were refined after results on those cases had been seen, though nothing was fitted to them."}, "values": {"host_band_gap_eV": 10.54, "stable_charges": [2, 1, 0, -1], "further_charges_may_be_stable": true, "transition_levels": [{"charges": "+2/+1", "above_valence_band_eV": 1.09, "below_conduction_band_eV": 9.45}, {"charges": "+1/0", "above_valence_band_eV": 3.46, "below_conduction_band_eV": 7.08}, {"charges": "0/-1", "above_valence_band_eV": 7.3, "below_conduction_band_eV": 3.24}], "capture_of_a_carrier": {"charge_before": 1, "captures": "electron", "zero_phonon_line_eV": 7.08, "relaxation_energy_eV": 1.67, "mean_phonon_energy_meV": 87, "huang_rhys_factor": 19.2, "classical_barrier_to_nonradiative_capture_eV": 4.41, "emission_peak_if_radiative_eV": 5.42, "emission_width_at_300_K_eV": 0.93}}}, "DD-RSH-CAM": {"method": {"name": "DD-RSH-CAM supercell at one k-point, with the atoms relaxed from where r²SCAN left them after a search in PBEsol, and corrected for its size, with r²SCAN's changes of energy in a larger supercell of 152 atoms", "program": "Our DFT code, after the semilocal runs in VASP 6.6.1, with our own scripts for the search, the relaxations and the size correction", "known_error": "As it's run here, against 42 measured levels of 3d metals on a site (19 in Si or Ge), this method was 0.23 eV off on average, or 19% of the gap (89% at worst), where guessing mid-gap is 24% off. Any that it didn't find in the gap (7) count as at its edge. That missed our pass mark, since it often mistook the change from one guest to another. It gave no value for 3 more. As it's run here, 27 levels of 3d metals were 0.44 eV from measured ones on average, or 51% of their mean depth. We count that as a miss. Any that it didn't find in the gap (7) count as at its edge. It gave no value for 3 more, which may be the harder ones. The tests of the method as it's run here weren't blind: the calculation, and our rules for which values count, were refined after results on those cases had been seen, though nothing was fitted to them."}, "values": {"host_band_gap_eV": 15.53, "stable_charges": [2, 1, 0, -1], "further_charges_may_be_stable": true, "transition_levels": [{"charges": "+2/+1", "above_valence_band_eV": 2.3, "below_conduction_band_eV": 13.22}, {"charges": "+1/0", "above_valence_band_eV": 5.47, "below_conduction_band_eV": 10.06}, {"charges": "0/-1", "above_valence_band_eV": 10.48, "below_conduction_band_eV": 5.05}], "capture_of_a_carrier": {"charge_before": 1, "captures": "electron", "zero_phonon_line_eV": 10.06, "relaxation_energy_eV": 1.92, "mean_phonon_energy_meV": 94, "huang_rhys_factor": 20.5, "classical_barrier_to_nonradiative_capture_eV": 8.64, "emission_peak_if_radiative_eV": 8.14, "emission_width_at_300_K_eV": 1.03}}}}, "agreement": "The functionals r²SCAN, HSE06 and DD-RSH-CAM agree that this defect can turn positive (a donor level) or negative (an acceptor level), and that it is stable at a charge of +2, +1, 0 and −1. A level counts here however deep it is, and needn't dope the crystal. Further charges may be stable in each. Of the levels that can be compared, (+2/+1) differs most: r²SCAN, HSE06 and DD-RSH-CAM put it 15%, 10% and 15% of the way up their gaps, and differ by 5% of the gap. These results aren't independent: the hybrids start from r²SCAN's structures and spins, or from each other's, and try no other charge, and r²SCAN takes HSE06's band edges.", "explaining_quantities": {"about": "These are for the first supercell, and the charges that came out stable, except those whose energy is only an estimate. Each functional relaxes from the last one's structure, and stops once it's predicted to gain under 8 meV more (16 in r²SCAN, after its first step), so distances may be a few hundredths of an Å off its own minimum, or still the last one's. One k-point can split bonds that should be equal, by as much as 6% for a soft centre in a narrow gap, and so a splitting of that size doesn't show a real distortion. A guest's move off its site may be false too. Orbitals are Kohn–Sham ones at the supercell's one k-point, which misses the band edges, and count from that functional's own valence-band top with no correction for the cell's charge, so they aren't transition levels. The nearest atoms needn't all be bonded.", "host_band_edges_on_r²SCAN's_structure_with_the_mean_potentials_aligned": {"r²SCAN": {"valence_band_top_eV": 0.0, "conduction_band_bottom_eV": 9.08}, "HSE06": {"valence_band_top_eV": -1.18, "conduction_band_bottom_eV": 9.34}}, "host_static_permittivity_in_r²SCAN_principal_values": [4.7, 4.7, 5.0], "r²SCAN": {"moments_and_shares": "within VASP's atomic spheres", "nearest_atoms_of_the_replaced_atom_Å": {"F": [1.8, 1.8, 1.8, 1.8, 1.8, 1.8]}, "by_charge": {"+2": {"no_atom_moved_in_this_functional": true, "nearest_atoms_Å": {"F": [1.79, 1.79, 1.79, 1.79, 1.79, 1.79]}, "guest_off_its_site_Å": 0.0, "largest_move_of_a_host_atom_Å": 0.15, "the_cell's_moment_μB": 0, "highest_filled_orbital": {"eV": 0.08, "percent_on_the_guest": 0}, "lowest_empty_orbital": {"eV": 1.5, "percent_on_the_guest": 80}}, "+1": {"nearest_atoms_Å": {"F": [1.83, 1.84, 1.84, 1.85, 1.86, 1.86]}, "guest_off_its_site_Å": 0.01, "largest_move_of_a_host_atom_Å": 0.11, "the_cell's_moment_μB": 1, "moment_on_the_guest_μB": 0.96, "highest_filled_orbital": {"eV": 1.81, "percent_on_the_guest": 80}, "lowest_empty_orbital": {"eV": 2.67, "percent_on_the_guest": 85}}, "0": {"nearest_atoms_Å": {"F": [1.93, 1.93, 1.93, 1.93, 1.93, 1.93]}, "guest_off_its_site_Å": 0.0, "largest_move_of_a_host_atom_Å": 0.16, "the_cell's_moment_μB": 2, "moment_on_the_guest_μB": 1.85, "highest_filled_orbital": {"eV": 3.65, "percent_on_the_guest": 88}, "lowest_empty_orbital": {"eV": 4.86, "percent_on_the_guest": 91}}, "-1": {"nearest_atoms_Å": {"F": [2.03, 2.03, 2.03, 2.03, 2.03, 2.03]}, "guest_off_its_site_Å": 0.0, "largest_move_of_a_host_atom_Å": 0.28, "the_cell's_moment_μB": 3, "moment_on_the_guest_μB": 2.71, "highest_filled_orbital": {"eV": 7.08, "percent_on_the_guest": 94}, "lowest_empty_orbital": {"eV": 9.89, "percent_on_the_guest": 2}}}}, "HSE06": {"moments_and_shares": "Hirshfeld's and Voronoi's, in our DFT code", "nearest_atoms_of_the_replaced_atom_Å": {"F": [1.8, 1.8, 1.8, 1.8, 1.8, 1.8]}, "by_charge": {"+2": {"nearest_atoms_Å": {"F": [1.76, 1.76, 1.76, 1.76, 1.76, 1.77]}, "guest_off_its_site_Å": 0.0, "largest_move_of_a_host_atom_Å": 0.14, "the_cell's_moment_μB": 0, "highest_filled_orbital": {"eV": 0.1, "percent_on_the_guest": 0}, "lowest_empty_orbital": {"eV": 3.34, "percent_on_the_guest": 74}}, "+1": {"nearest_atoms_Å": {"F": [1.81, 1.81, 1.82, 1.83, 1.84, 1.84]}, "guest_off_its_site_Å": 0.0, "largest_move_of_a_host_atom_Å": 0.08, "the_cell's_moment_μB": 1, "moment_on_the_guest_μB": 0.91, "highest_filled_orbital": {"eV": 1.23, "percent_on_the_guest": 67}, "lowest_empty_orbital": {"eV": 4.71, "percent_on_the_guest": 79}}, "0": {"nearest_atoms_Å": {"F": [1.91, 1.91, 1.91, 1.91, 1.91, 1.91]}, "guest_off_its_site_Å": 0.0, "largest_move_of_a_host_atom_Å": 0.14, "the_cell's_moment_μB": 2, "moment_on_the_guest_μB": 1.8, "highest_filled_orbital": {"eV": 3.34, "percent_on_the_guest": 79}, "lowest_empty_orbital": {"eV": 7.24, "percent_on_the_guest": 83}}, "-1": {"nearest_atoms_Å": {"F": [2.0, 2.0, 2.0, 2.0, 2.0, 2.0]}, "guest_off_its_site_Å": 0.0, "largest_move_of_a_host_atom_Å": 0.25, "the_cell's_moment_μB": 3, "moment_on_the_guest_μB": 2.68, "highest_filled_orbital": {"eV": 7.13, "percent_on_the_guest": 85}, "lowest_empty_orbital": {"eV": 11.33, "percent_on_the_guest": 1}}}}, "DD-RSH-CAM": {"moments_and_shares": "Hirshfeld's and Voronoi's, in our DFT code", "nearest_atoms_of_the_replaced_atom_Å": {"F": [1.77, 1.77, 1.77, 1.77, 1.77, 1.77]}, "by_charge": {"+2": {"nearest_atoms_Å": {"F": [1.73, 1.73, 1.73, 1.73, 1.73, 1.73]}, "guest_off_its_site_Å": 0.0, "largest_move_of_a_host_atom_Å": 0.15, "the_cell's_moment_μB": 0, "highest_filled_orbital": {"eV": 0.04, "percent_on_the_guest": 0}, "lowest_empty_orbital": {"eV": 7.87, "percent_on_the_guest": 76}}, "+1": {"nearest_atoms_Å": {"F": [1.78, 1.78, 1.8, 1.81, 1.81, 1.81]}, "guest_off_its_site_Å": 0.0, "largest_move_of_a_host_atom_Å": 0.09, "the_cell's_moment_μB": 1, "moment_on_the_guest_μB": 0.92, "highest_filled_orbital": {"eV": -0.02, "percent_on_the_guest": 0}, "lowest_empty_orbital": {"eV": 9.9, "percent_on_the_guest": 80}}, "0": {"nearest_atoms_Å": {"F": [1.88, 1.88, 1.88, 1.88, 1.88, 1.88]}, "guest_off_its_site_Å": 0.0, "largest_move_of_a_host_atom_Å": 0.15, "the_cell's_moment_μB": 2, "moment_on_the_guest_μB": 1.81, "highest_filled_orbital": {"eV": 2.41, "percent_on_the_guest": 74}, "lowest_empty_orbital": {"eV": 13.39, "percent_on_the_guest": 82}}, "-1": {"nearest_atoms_Å": {"F": [1.99, 1.99, 1.99, 1.99, 1.99, 1.99]}, "guest_off_its_site_Å": 0.0, "largest_move_of_a_host_atom_Å": 0.29, "the_cell's_moment_μB": 3, "moment_on_the_guest_μB": 2.72, "highest_filled_orbital": {"eV": 7.13, "percent_on_the_guest": 86}, "lowest_empty_orbital": {"eV": 16.36, "percent_on_the_guest": 1}}}}}, "structure": {"host": {"relaxed_in": "r²SCAN", "relaxed_by": "our DFT code", "cell": {"a": 4.884, "c": 12.484}, "sites": [["Al", "6b", 0, 0, 0], ["F", "18e", 0.4135, 0, 0.25]], "starting_structure": "a measured one from the Crystallography Open Database"}, "defect_in_r²SCAN": {"supercell_vectors_Å": [[-4.884, -8.459, 0.0], [-9.768, 0.0, 0.0], [-4.884, -2.82, -8.323]], "the_16_nearest_atoms_from_the_guest_by_charge_Å": {"+2": [["F", -1.44, -0.25, 1.03], ["F", 0.5, 1.37, 1.03], ["F", -0.94, 1.12, -1.03], ["F", 0.94, -1.12, 1.03], ["F", -0.5, -1.37, -1.04], ["F", 1.44, 0.25, -1.04], ["F", -3.39, 0.36, -0.99], ["F", -1.38, 3.12, 0.99], ["F", 2.01, 2.76, -0.99], ["F", -2.01, -2.76, 0.99], ["F", 1.39, -3.12, -0.99], ["F", 3.39, -0.36, 0.99], ["Al", 2.51, 1.49, -2.15], ["Al", 0.03, -2.92, -2.15], ["Al", -2.55, 1.43, -2.15], ["Al", 2.55, -1.43, 2.15]], "+1": [["F", -0.96, 1.13, -1.07], ["F", 0.98, -1.14, 1.06], ["F", -1.46, -0.29, 1.08], ["F", 1.47, 0.28, -1.09], ["F", 0.53, 1.43, 1.07], ["F", -0.51, -1.43, -1.07], ["Al", 0.0, 2.87, 2.12], ["F", -3.41, 0.35, -1.02], ["Al", 0.01, -2.88, -2.12], ["F", -1.39, 3.14, 1.01], ["Al", -2.48, -1.46, 2.12], ["Al", -2.5, 1.42, -2.13], ["F", -2.01, -2.79, 1.01], ["F", 3.42, -0.36, 1.01], ["F", 2.02, 2.78, -1.02], ["Al", 2.51, -1.43, 2.12]], "0": [["F", 0.54, 1.48, 1.11], ["F", -1.01, 1.21, -1.11], ["F", 1.01, -1.21, 1.11], ["F", -1.56, -0.27, 1.11], ["F", -0.54, -1.48, -1.11], ["F", 1.56, 0.27, -1.11], ["Al", -2.47, -1.43, 2.1], ["Al", 0.0, 2.86, 2.1], ["Al", -2.47, 1.43, -2.11], ["Al", 2.47, -1.43, 2.11], ["Al", 2.48, 1.43, -2.11], ["Al", 0.0, -2.86, -2.11], ["F", -1.42, 3.14, 1.02], ["F", 1.42, -3.14, -1.02], ["F", 2.02, 2.8, -1.02], ["F", -2.02, -2.8, 1.02]], "-1": [["F", 1.66, 0.22, -1.14], ["F", -1.66, -0.22, 1.14], ["F", -1.02, 1.32, -1.14], ["F", -0.64, -1.55, -1.14], ["F", 0.64, 1.55, 1.14], ["F", 1.02, -1.32, 1.15], ["Al", 2.47, 1.41, -2.09], ["Al", -0.02, -2.84, -2.09], ["Al", -2.47, -1.41, 2.09], ["Al", -2.45, 1.44, -2.09], ["Al", 2.45, -1.44, 2.09], ["Al", 0.02, 2.84, 2.09], ["F", 1.42, -3.14, -1.02], ["F", -1.42, 3.14, 1.02], ["F", 2.01, 2.8, -1.02], ["F", -2.01, -2.8, 1.02]]}}}, "notes": {"on all the methods": ["Charges from +2 to −1 were calculated, in a supercell of 64 atoms whose images lie 9.8 Å apart. There, at one mean-value k-point, away from Γ, VASP relaxed 42 defect structures with PBEsol, and then, with r²SCAN, the best at each charge that the defect held. A relaxation stops, often at its first step in the second functional, once it is predicted to gain under 4 meV more in the first or 8 meV in the second (16 after its first step), and that gain is counted. One that runs out of steps may have up to 50 meV left. The size correction (after Kumagai and Oba) uses a static permittivity of 4.7 to 5.0 by axis. Of the structures in PBEsol, 16 began from random distortions, at charges of +2, +1, 0 and −1. Where PBEsol left other forms near the best there, the lowest few were relaxed in r²SCAN too. That stage found no clearly lower state that is counted.", "Only the nearest neighbours are listed, so longer bonds may be left out.", "Every value leaves out spin–orbit coupling, which in r²SCAN hardly changes the host's gap.", "The host was relaxed with its symmetry kept. On a coarser k-mesh that both codes took, VASP's gap with the supercell's PAW files differs from our DFT code's in HSE06 by −0.041 eV (−0.4%), and in DD-RSH-CAM by −0.172 eV (−1.1%). The conduction-band bottom is set by our DFT code's gap, so depths below it from VASP's cells would change by as much against VASP's own.", "DD-RSH-CAM's share of exact exchange comes from the electronic permittivity in r²SCAN, and wasn't made self-consistent. Fitted to the screening in the random-phase approximation on r²SCAN's bands, its inverse range is 1.55 Å⁻¹.", "The search can still miss a lower structure. In 91 settled defects of a random sample, twelve further random starting structures at each charge that they held lowered the least energy at some Fermi level by over 0.1 eV in 11, in r²SCAN's first supercell. The median of those falls was 0.4 eV (17% of the gap), and the largest 1.9 eV. Counting unstable charges too, 27 of 424 states fell by over 0.1 eV. This record's values include no such further random structures.", "To scale any error here, 0.1 eV is 0.95% of this crystal's gap in HSE06. The tests and other runs of ours that the methods' notes cite mostly used earlier builds of the programs."], "on r²SCAN": ["Aligned by the mean electrostatic potential, HSE06's valence-band top lies 1.18 eV below r²SCAN's, and its conduction-band bottom 0.26 eV above r²SCAN's, whose gap is 9.08 eV with the supercell's settings. Unless it is said below, a deep level stays put while those edges move, so its depth changes by that edge's shift.", "With r²SCAN, VASP also relaxed the states that are stable or nearly so in a larger supercell, of 152 atoms whose images lie 12.5 Å apart, and corrected them likewise. That changed their energies by +0.09 eV at +2, +0.04 eV at +1, −0.02 eV at 0 and −0.15 eV at −1. The results include those changes, while the structures and the relaxation that follows a capture are the first cell's. Any other charge takes the change of the nearest one that was repeated. Counting from the valence-band top, the first cell alone gave (+2/+1) at 1.67 eV; (+1/0) at 3.87 eV; (0/−1) at 7.52 eV. A still larger cell might move (0/−1) by up to as much again, either way.", "At a charge of +2, it has 6 F at 1.79 Å, where Al had 6 F at 1.80 Å. At a charge of +1, with one unpaired electron and 96% of the atoms' spin on one V, it has 6 F at 1.83 to 1.86 Å, where Al had 6 F at 1.80 Å. At a charge of 0, with two unpaired electrons and 97% of the atoms' spin on one V, it has 6 F at 1.93 Å, where Al had 6 F at 1.80 Å. At a charge of −1, with three unpaired electrons and 98% of the atoms' spin on one V, it has 6 F at 2.03 Å, where Al had 6 F at 1.80 Å.", "At a charge of +1 the defect can capture an electron from the conduction-band bottom, which frees 6.70 eV. The atoms then move, by 1.3 amu^½ Å in mass-weighted distance, and give 1.49 eV to phonons, so the emission peaks at 5.21 eV. Of that relaxation, 0.68 eV is the correction for the cell's size, mostly for the ions' polarisation beyond it. The motion and its forces are only those within the cell. By the forces that set off that motion, the phonons' mean energy is 86 meV, and so the Huang–Rhys factor is 17. That makes the band 0.84 eV wide at half its height in the cold, and 0.87 eV at 300 K. The two states' parabolas cross 4.6 eV up, which is the classical barrier to capture without light. Any error in HSE06's gap passes into these energies. Stiff modes rule the phonons' mean energy, so the Huang–Rhys factor is a lower bound. This isn't the light of a transition within V's own d or f shells, which wasn't calculated. In our tests of an earlier version of this method in GaN, emission peaks were 0.15 to 0.9 eV too low, or 4 to 26% of its gap.", "Where V has a partly filled d or f shell, its levels are less sure, since r²SCAN misplaces such a shell. The search stops at a charge of −1, though the defect may have room for more electrons. So a level may be missing, and the formation energy too high where the Fermi level is high. Runs beyond it were made, but some didn't settle or moved atoms too far out for this cell.", "These numbers aren't settled, and are only for information. In mid-gap the formation energy came out at 0.23 eV.", "F₂ is taken as no richer than at 1000 K and 1 bar, and all else is at 0 K. With the Fermi level less than 3.59 eV above the valence-band top, or less than 2.90 eV below the conduction-band bottom, its energy is below zero, so it would form until it had pushed the Fermi level back.", "The size correction reaches 1.5 eV in the first supercell, so the energy at a charge of +2 is less sure. By this method, the last hole at a charge of +2 is bound hardly more deeply, if at all, than one that traps itself in the perfect crystal, which gains 1.62 eV with its self-interaction avoided. So it may belong or pass to the host, and that charge may not be stable. HSE06 often makes so wide a gap too narrow, by a few tenths of an eV or, in the widest, by over 2 eV, so levels may lie further from one edge or both than is given, and one just inside the true gap may be missed. The edges' error also passes into the formation energies of charged states, and of those with a shallow or localised carrier.", "The chemical potentials rest on energies at 0 K in r²SCAN, by our DFT code, of the elements, the host and any competing phases, each relaxed within its symmetry and searched for lower magnetic states in small cells. Those phases were picked from lists of known and predicted crystals by earlier calculations and learned potentials' estimates, so one may have been missed. Unmeasured cells that seem to be only the host with a little of the guest weren't counted.", "The formation energy depends only on the difference between the two chemical potentials, and other pairs may give the same."], "on HSE06": ["Our DFT code then relaxed the perfect cell and four of the defect's structures in HSE06, on the same lattice. The perfect cell's atoms moved by up to 0.01 Å, which gained 0.02 eV, and the defect's structures were given the same moves beforehand. The valence-band top and the gap of 10.54 eV are HSE06's by our DFT code for the crystal's own cell, whose atoms were relaxed likewise, but on a k-mesh and with its symmetry kept. That widened the gap by 0.03 eV.", "At each structure's end our DFT code searched for a lower electronic state, with the net spin free. The atoms were held in that search, so it can miss a state that is lower only once they have moved. For the states that count it found none more than 0.03 eV lower.", "With r²SCAN, VASP also relaxed the states that are stable or nearly so in a larger supercell, of 152 atoms whose images lie 12.5 Å apart, and corrected them likewise. That changed their energies by +0.09 eV at +2, +0.04 eV at +1, −0.02 eV at 0 and −0.15 eV at −1. HSE06 wasn't run in that cell, and its energies at those charges are given the same changes. A still larger cell might move a level by up to as much again, either way. Any other charge takes the change of the nearest one that was repeated.", "As the Fermi level rises through the gap, the defect's charge goes from +2 to +1, then 0, then −1. (+2/+1) lies 1.09 eV above the valence-band top and 9.45 eV below the conduction-band bottom. (+1/0) lies 3.46 eV above the valence-band top and 7.08 eV below the conduction-band bottom. (0/−1) lies 7.30 eV above the valence-band top and 3.24 eV below the conduction-band bottom.", "Counting from the valence-band top, the study from r²SCAN's energies, in HSE06's gap of 10.52 eV on r²SCAN's structure, has (+2/+1) at 1.62 eV; (+1/0) at 3.82 eV; (0/−1) at 7.39 eV.", "At a charge of +2, it has 6 F at 1.76 Å, where Al had 6 F at 1.80 Å. At a charge of +1, with one unpaired electron and 91% of the atoms' spin on one V, it has 6 F at 1.81 to 1.84 Å, where Al had 6 F at 1.80 Å. At a charge of 0, with two unpaired electrons and 90% of the atoms' spin on one V, it has 6 F at 1.91 Å, where Al had 6 F at 1.80 Å. At a charge of −1, with three unpaired electrons and 90% of the atoms' spin on one V, it has 6 F at 2.00 Å, where Al had 6 F at 1.80 Å.", "The defect's own relaxation in HSE06 gained 0.09 eV at +2, 0.04 eV at +1, 0.03 eV at 0 and 0.02 eV at −1.", "At a charge of +1 the defect can capture an electron from the conduction-band bottom, which frees 7.08 eV. The atoms then move, by 1.3 amu^½ Å in mass-weighted distance, and give 1.67 eV to phonons, so the emission peaks at 5.42 eV. Of that relaxation, 0.68 eV is the correction for the cell's size, mostly for the ions' polarisation beyond it. The motion and its forces are only those within the cell. By the forces that set off that motion, the phonons' mean energy is 87 meV, and so the Huang–Rhys factor is 19. That makes the band 0.90 eV wide at half its height in the cold, and 0.93 eV at 300 K. The two states' parabolas cross 4.4 eV up, which is the classical barrier to capture without light. Any error in HSE06's gap passes into these energies. Stiff modes rule the phonons' mean energy, so the Huang–Rhys factor is a lower bound. This isn't the light of a transition within V's own d or f shells, which wasn't calculated. This hybrid's light, as it's calculated here, wasn't checked against measurement.", "Where V has a partly filled d or f shell, its levels are less sure, since its starting structures and spins come from semilocal functionals, and a hybrid too can misplace such a shell. The search stops at a charge of −1, though the defect may have room for more electrons. So a level may be missing where the Fermi level is high. Runs beyond it were made, but some didn't settle or moved atoms too far out for this cell.", "In the study in r²SCAN, the last hole at a charge of +2 is bound hardly more deeply, if at all, than one that traps itself in the perfect crystal, which gains 1.62 eV with its self-interaction avoided. So it may belong or pass to the host, and that charge may not be stable. HSE06 often makes so wide a gap too narrow, by a few tenths of an eV or, in the widest, by over 2 eV, so levels may lie further from one edge or both than is given, and one just inside the true gap may be missed."], "on DD-RSH-CAM": ["Our DFT code then relaxed the perfect cell and four of the defect's structures in DD-RSH-CAM, on the same lattice. The perfect cell's atoms moved by up to 0.14 Å, which gained 0.98 eV, and the defect's structures were given the same moves beforehand. The valence-band top and the gap of 15.53 eV are DD-RSH-CAM's by our DFT code for the crystal's own cell, whose atoms were relaxed likewise, but on a k-mesh and with its symmetry kept. That widened the gap by 0.12 eV. DD-RSH-CAM's share of exact exchange falls from 100% at short range to 51% at long range, which is the inverse of the crystal's electronic permittivity, and is half way between at 0.3 Å.", "At each structure's end our DFT code searched for a lower electronic state, with the net spin free. The atoms were held in that search, so it can miss a state that is lower only once they have moved. For the states that count it found none more than 0.03 eV lower.", "With r²SCAN, VASP also relaxed the states that are stable or nearly so in a larger supercell, of 152 atoms whose images lie 12.5 Å apart, and corrected them likewise. That changed their energies by +0.09 eV at +2, +0.04 eV at +1, −0.02 eV at 0 and −0.15 eV at −1. DD-RSH-CAM wasn't run in that cell, and its energies at those charges are given the same changes. A still larger cell might move a level by up to as much again, either way. Any other charge takes the change of the nearest one that was repeated.", "As the Fermi level rises through the gap, the defect's charge goes from +2 to +1, then 0, then −1. (+2/+1) lies 2.30 eV above the valence-band top and 13.22 eV below the conduction-band bottom. (+1/0) lies 5.47 eV above the valence-band top and 10.06 eV below the conduction-band bottom. (0/−1) lies 10.48 eV above the valence-band top and 5.05 eV below the conduction-band bottom.", "Counting from the valence-band top, the study from r²SCAN's energies, in HSE06's gap of 10.5 eV, has (+2/+1) at 1.62 eV; (+1/0) at 3.82 eV; (0/−1) at 7.39 eV. That puts (+2/+1) 8.90 eV, (+1/0) 6.70 eV and (0/−1) 3.12 eV below HSE06's conduction-band bottom.", "At a charge of +2, it has 6 F at 1.73 Å, where Al had 6 F at 1.77 Å. At a charge of +1, with one unpaired electron and 89% of the atoms' spin on one V, it has 6 F at 1.78 to 1.81 Å, where Al had 6 F at 1.77 Å. At a charge of 0, with two unpaired electrons and 91% of the atoms' spin on one V, it has 6 F at 1.88 Å, where Al had 6 F at 1.77 Å. At a charge of −1, with three unpaired electrons and 91% of the atoms' spin on one V, it has 6 F at 1.99 Å, where Al had 6 F at 1.77 Å.", "The defect's own relaxation in DD-RSH-CAM gained 0.15 eV at +2, 0.05 eV at +1, 0.02 eV at 0 and 0.07 eV at −1.", "At a charge of +1 the defect can capture an electron from the conduction-band bottom, which frees 10.06 eV. The atoms then move, by 1.3 amu^½ Å in mass-weighted distance, and give 1.92 eV to phonons, so the emission peaks at 8.14 eV. Of that relaxation, 0.71 eV is the correction for the cell's size, mostly for the ions' polarisation beyond it. The motion and its forces are only those within the cell. By the forces that set off that motion, the phonons' mean energy is 94 meV, and so the Huang–Rhys factor is 20. That makes the band 1.00 eV wide at half its height in the cold, and 1.03 eV at 300 K. The two states' parabolas cross 8.6 eV up, which is the classical barrier to capture without light. Any error in DD-RSH-CAM's gap passes into these energies. Stiff modes rule the phonons' mean energy, so the Huang–Rhys factor is a lower bound. This isn't the light of a transition within V's own d or f shells, which wasn't calculated. This hybrid's light, as it's calculated here, wasn't checked against measurement.", "Where V has a partly filled d or f shell, its levels are less sure, since its starting structures and spins come from semilocal functionals, and a hybrid too can misplace such a shell. The search stops at a charge of −1, though the defect may have room for more electrons. So a level may be missing where the Fermi level is high. Runs beyond it were made, but some didn't settle or moved atoms too far out for this cell.", "In the study in r²SCAN, the last hole at a charge of +2 is bound hardly more deeply, if at all, than one that traps itself in the perfect crystal, which gains 1.62 eV with its self-interaction avoided. So it may belong or pass to the host, and that charge may not be stable. In our tests on seven alkali halides, DD-RSH-CAM's gap was within 0.45 eV of the measured one in five, and 0.8 and 1.3 eV too wide in the two fluorides. So this gap may be too wide, and levels may lie nearer one edge or both than is given."]}, "run_times": ["HSE06 single point, with a search for lower states, in our DFT code, 2 runs (64 atoms): 109 to 463 s each on 8 vCPUs (AMD EPYC).", "HSE06 relaxation, with a search for lower states, in our DFT code, 5 runs (64 atoms): 71 to 1,594 s each on 8 vCPUs (AMD EPYC, Intel Xeon).", "HSE06 band edges of the host in our DFT code (8 atoms): 6 s on 16 vCPUs (AMD EPYC).", "HSE06 relaxation of the host's own cell in our DFT code (8 atoms): 19 s on 8 vCPUs (AMD EPYC).", "HSE06 band edges of the host in our DFT code (8 atoms): 10 s on 8 vCPUs (AMD EPYC).", "DD-RSH-CAM single point, with a search for lower states, in our DFT code, 2 runs (64 atoms): 190 to 1,363 s each on 8 vCPUs (AMD EPYC, Intel Xeon).", "DD-RSH-CAM relaxation, with a search for lower states, in our DFT code, 5 runs (64 atoms): 182 to 1,865 s each on 8 vCPUs (AMD EPYC, Intel Xeon).", "DD-RSH-CAM band edges of the host in our DFT code (8 atoms): 11 s on 16 vCPUs (AMD EPYC).", "DD-RSH-CAM relaxation of the host's own cell in our DFT code (8 atoms): 32 s on 8 vCPUs (AMD EPYC).", "DD-RSH-CAM band edges of the host in our DFT code (8 atoms): 18 s on 8 vCPUs (AMD EPYC).", "HSE06 single point of a reference in our DFT code, 2 runs (1 atoms): 11 to 21 s each on 8 vCPUs (AMD EPYC).", "r²SCAN single point, with a search for lower states, in our DFT code, 5 runs (64 atoms): 21 to 531 s each on 8 vCPUs (AMD EPYC, Intel Xeon).", "r²SCAN single point of a reference in our DFT code, 2 runs (1 atoms): 3 to 6 s each on 8 vCPUs (AMD EPYC, Intel Xeon).", "G₀W₀ of the host in our DFT code (8 atoms): 5 s on 16 vCPUs (AMD EPYC).", "G₀W₀ of a doped supercell in our DFT code (64 atoms): 80 s on 16 vCPUs (AMD EPYC)."]}